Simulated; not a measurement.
{"formula": "Cu2MgO3", "space_group": "Pmmn", "property": "refractive index and optical absorption", "method": {"name": "r²SCAN by independent particles, moved to HSE06's gap, without excitons, local fields, phonons or spin–orbit coupling", "program": "dft", "known_error": "We have no test on magnets, and in our tests on 54 other crystals with direct gaps over 1.2 eV, it missed the refractive index measured below the gap by 3% on average."}, "notes": ["The onsets share the error of HSE06's gap. In our tests on nine magnetic oxides of copper, HSE06's gap was always wider than the measured one, by 1.4 eV on average.", "The remaining notes are on the crystal's structure and ground state.", "r²SCAN can choose the wrong magnetic order, or give one to a crystal that really has none."], "caution": "Some of these results are doubtful; see the notes after them.", "structure": {"origin_choice": 2, "cell": {"a": 4.001, "b": 9.381, "c": 3.184}, "sites": [["Cu", "4e", 0.25, 0.5867, 0.1652], ["Mg", "2a", 0.25, 0.25, 0.3809], ["O", "2b", 0.25, 0.75, 0.5238], ["O", "4e", 0.25, 0.0969, 0.8892]], "relaxed_in": "r²SCAN", "starting_structure": "a measured one from the Crystallography Open Database"}, "values": {"refractive_index_at_long_wavelengths": 2.35, "electronic_permittivity": 5.54, "refractive_index_at_589_nm": 2.53, "refractive_index_at_589_nm_by_polarisation": {"along a": 3.11, "along b": 2.29, "along c": 2.08}, "birefringence_at_long_wavelengths": 0.783, "birefringence_at_589_nm": 1.028, "abbe_number": 9.0, "onset_of_direct_absorption_at_1_per_μm_eV": 3.66, "onset_above_band_gap_eV": 0.08, "onset_of_direct_absorption_at_10_per_μm_eV": 3.67, "direct_absorption_at_589_nm_per_μm": 0, "efficiency_of_an_ideal_solar_cell_0.5_μm_thick_by_direct_absorption_percent": 0.7}, "ground_state": {"method": "r²SCAN", "program": "dft", "energy_above_hull_meV_per_atom": 35, "magnetic_order": "antiferromagnetic"}, "notes_on_the_results": {"notes": ["Every transition is moved up by 2.28 eV, which makes the least direct gap 3.66 eV, as in HSE06. The band gap in HSE06 is 3.58 eV, and without phonons nothing is absorbed between the two.", "The transition across r²SCAN's least direct gap is forbidden or nearly so: its Kane energy 2|p|²/m is under 0.01 eV. The first transition at that point whose mean Kane energy is 1 eV or more lies 0.15 eV higher. But absorption is strong just above that gap, so the transition across the least direct gap doesn't describe the edge.", "The polarisations' onsets lie close together: their spread, from where one reaches 1 per μm to where all do, is 0.06 eV.", "Up to 11 eV, the mean ε₂, smoothed, has peaks of 20 at 3.9 eV, 2.9 at 7.8 eV and 2.8 at 9.1 eV.", "The shift exceeds the gap that it corrects, so the strength of the absorption near the edge is uncertain. Where that absorption is strong, the index is uncertain too, even at long wavelengths. In a magnet one shift for all transitions is crude, and those within an ion's own shell, which colour many such crystals, are missing.", "The order of its spins splits polarisations that the given structure makes alike, so the spread of the onsets is unsure, and the birefringence may owe something to that order.", "The remaining notes are on the crystal's structure and ground state.", "Without a U, the gap in r²SCAN of a compound with moments on an open d shell can be several times too narrow."]}, "run_times": {"this_property": ["HSE06 single point with band energies (24 atoms, 36 k-points, bands at 7 k-points, spin-polarised): 2.0 h on 16 vCPUs (Intel Xeon).", "r²SCAN single point with independent-particle optics, 2 runs (24 atoms, 168 k-points, spin-polarised): 45 s (1 k-point for the optics, 30 empty bands) and 23 min (59 empty bands) on 16 vCPUs (AMD EPYC).", "Together these used 39 vCPU-hours."]}}